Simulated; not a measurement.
{"formula": "CsMgI3", "space_group": "P6_3/mmc", "property": "phonon spectrum", "method": {"name": "harmonic phonons by finite displacements in r²SCAN+rVV10", "program": "The DFT code for the forces and phonopy 4.13 for the interpolation, with our own scripts for the force constants and sums", "known_error": "In our tests of r²SCAN on insulators without moments, the highest optical frequency at Γ, without any longitudinal shift, was typically 1.3% from the measured one (91 crystals) and the entropy at 298 K 1.2% (62), with nine in ten within about 6 and 4%, but one soft polar mode was 30% too low."}, "notes": ["The force constants are from frozen waves at 6 distinct wavevectors, on a superlattice that is at least 16 Å across.", "The LO–TO splitting is from Born charges and ε∞ found by perturbation theory with r²SCAN.", "The sums over the modes are given whether or not the crystal survives to each temperature, and leave out anharmonicity and thermal expansion.", "An instability between the calculated wavevectors could be missed, as could a weak one to a uniform strain.", "The Debye temperature is that of a Debye spectrum with the same mean frequency, and can lie far from the usual one, which rests on the sound waves.", "The dispersion's lines are in the reciprocal axes of the conventional cell, and run from Γ up to the wave that doubles the primitive cell. A point with * is interpolated, which is least sure for the lowest branches, and can make a real mode imaginary. At ζ = 0 the longitudinal modes have their shift for that direction.", "The values leave out spin–orbit coupling.", "The remaining notes are on the crystal's structure and ground state.", "The gap of a halide in r²SCAN+rVV10 is typically 25 to 35% too narrow, by our tests."], "caution": "Some of these results are doubtful; see the notes after them.", "values": {"has_imaginary_modes": null, "highest_frequency_cm-1": 276, "optical_frequencies_at_gamma_cm-1": [22, 32, 34, 36, 36, 45, 45, 51, 54, 54, 62, 62, 70, 70, 78, 78, 84, 84, 98, 101, 118, 160, 160, 172, 225, 225, 276], "frequencies_at_zone_boundary_cm-1": {"M": [6, 26, 28, 29, 31, 41, 41, 43, 47, 52, 54, 57, 59, 62, 67, 70, 72, 73, 79, 81, 94, 95, 98, 112, 160, 160, 171, 224, 246, 265], "A": [25, 25, 25, 25, 34, 34, 40, 40, 44, 44, 44, 44, 67, 67, 67, 67, 67, 67, 82, 82, 82, 82, 113, 113, 193, 193, 193, 193, 250, 250], "L": [31, 31, 32, 32, 38, 38, 43, 43, 47, 47, 52, 52, 65, 65, 66, 66, 76, 76, 78, 78, 82, 82, 107, 107, 191, 191, 199, 199, 231, 231]}, "dispersion_cm-1": {"(ζ, 0, 0)": {"ζ = 0": [0, 0, 0, 22, 32, 34, 36, 36, 45, 51, 54, 54, 58, 62, 62, 70, 70, 78, 79, 84, 84, 98, 101, 118, 160, 160, 172, 225, 252, 276], "ζ = 1/4*": [4, 16, 27, 29, 31, 32, 38, 39, 45, 54, 54, 56, 57, 62, 65, 70, 71, 76, 79, 82, 87, 98, 99, 115, 160, 160, 172, 225, 250, 270], "ζ = 1/2": [6, 26, 28, 29, 31, 41, 41, 43, 47, 52, 54, 57, 59, 62, 67, 70, 72, 73, 79, 81, 94, 95, 98, 112, 160, 160, 171, 224, 246, 265]}, "(ζ, ζ, 0)": {"ζ = 0": [0, 0, 0, 22, 32, 34, 36, 36, 45, 51, 54, 54, 58, 62, 62, 70, 70, 78, 79, 84, 84, 98, 101, 118, 160, 160, 172, 225, 252, 276], "ζ = 1/3*": [6, 30, 30, 30, 37, 37, 44, 46, 46, 49, 56, 56, 59, 64, 64, 71, 71, 75, 75, 90, 90, 93, 97, 111, 160, 160, 171, 236, 236, 261], "ζ = 1/2": [6, 26, 28, 29, 31, 41, 41, 43, 47, 52, 54, 57, 59, 62, 67, 70, 72, 73, 79, 81, 94, 95, 98, 112, 160, 160, 171, 224, 246, 265]}, "(0, 0, ζ)": {"ζ = 0": [0, 0, 0, 22, 32, 36, 36, 43, 45, 45, 51, 54, 54, 62, 62, 70, 70, 78, 78, 84, 84, 98, 101, 118, 160, 160, 225, 225, 226, 276], "ζ = 1/4": [9, 9, 29, 30, 33, 35, 35, 44, 44, 46, 48, 51, 51, 58, 58, 76, 76, 80, 80, 80, 80, 87, 107, 117, 170, 170, 216, 216, 233, 268], "ζ = 1/2": [25, 25, 25, 25, 34, 34, 40, 40, 44, 44, 44, 44, 67, 67, 67, 67, 67, 67, 82, 82, 82, 82, 113, 113, 193, 193, 193, 193, 250, 250]}}, "density_of_states": {"bin_width_cm-1": 20, "percent_of_modes": [2, 19, 23, 20, 10, 6, 0, 0, 5, 3, 3, 4, 3, 1]}, "mean_frequency_cm-1": 89, "mean_frequency_by_element_cm-1": {"Cs": 39, "Mg": 196, "I": 69}, "debye_temperature_of_the_mean_frequency_K": 170, "widest_gap_cm-1": 42, "branch_groups": [{"branches": 24, "range_cm-1": [0, 118], "kinetic_energy_percent": {"I": 73, "Cs": 25}}, {"branches": 6, "range_cm-1": [160, 276], "kinetic_energy_percent": {"Mg": 92}}], "zero_point_energy_meV_per_atom": 16.5, "vibrational_free_energy_meV_per_atom": {"50 K": 14, "100 K": 3, "200 K": -34, "298 K": -83, "600 K": -277, "1000 K": -594}, "vibrational_entropy_J_per_K_mol_atoms": {"50 K": 14.0, "100 K": 27.0, "200 K": 42.7, "298 K": 52.4, "600 K": 69.6, "1000 K": 82.3}, "isochoric_heat_capacity_J_per_K_mol_atoms": {"50 K": 16.1, "100 K": 21.2, "200 K": 23.8, "298 K": 24.4, "600 K": 24.8, "1000 K": 24.9}, "isochoric_specific_heat_at_298_K_J_per_g_K": 0.227, "mean_on_site_force_constant_N_per_m": {"Cs": 13, "Mg": 59, "I": 44}, "rms_displacement_along_one_axis_at_298_K_Å": null, "rms_displacement_along_one_axis_at_0_K_Å": null, "rms_displacement_by_axis_at_298_K_Å": null}, "structure": {"cell": {"a": 8.164, "c": 6.942}, "sites": [["Cs", "2c", "1/3", "2/3", 0.25], ["Mg", "2a", 0, 0, 0], ["I", "6h", 0.8347, 0.6694, 0.25]], "relaxed_in": "r²SCAN+rVV10", "starting_structure": "a calculated one from the Materials Project"}, "ground_state": {"method": "r²SCAN+rVV10", "program": "dft", "energy_above_hull_meV_per_atom": 0, "magnetic_order": "none"}, "notes_on_the_results": {"notes": ["The mode of 6 cm⁻¹ at M is within the calculation's noise of zero, and so might be imaginary.", "The optical frequencies at Γ are without the shift of the longitudinal modes, which takes none above the highest.", "The zone's boundary is listed only where a wave doubles the cell. The softest mode there has 92% of its kinetic energy on I, and moves the atoms mostly along c.", "A mode at Γ or on the zone's boundary is too soft, beside the calculation's noise, to be sure of its frequency or that it's real, so the displacements are unsettled and may be far off, and the sums at 50 to 200 K are less sure than the rest.", "The remaining notes are on the crystal's structure and ground state.", "Learned potentials relaxed some other structures of this formula and put them higher, and DFT didn't calculate them, so one may still be lower."]}, "run_times": {"this_property": ["r²SCAN+rVV10 single point, 27 runs: from 17 s (10 atoms, 48 k-points) to 3.3 min (40 atoms, 12 k-points) on 4 vCPUs, summing to 30 min.", "r²SCAN DFPT permittivity and Born charges with their ground state (10 atoms, 36 k-points, further k-points of its own for the field's response): 85 s on 4 vCPUs (AMD EPYC).", "phonopy, phonon spectrum and thermal properties from given force constants (10 atoms): 3 s on 4 vCPUs (Intel Xeon).", "phonopy, phonon density of states from given force constants (10 atoms): 2 s on 4 vCPUs (AMD EPYC).", "phonopy, phonon dispersion from given force constants (10 atoms): 2 s on 4 vCPUs (Intel Xeon).", "Together these used 2.1 vCPU-hours."]}}